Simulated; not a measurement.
{"material": "NbIr₃ on 4H-SiC(0001)", "family": "contacts to silicon carbide", "design": {"semiconductor": "4H-SiC", "face": "(0001)", "contact": "NbIr3"}, "name": "NbIr₃ on 4H-SiC(0001)", "semiconductor": "4H-SiC", "semiconductor_face": "(0001)", "contact": "NbIr3", "contact_structure": "relaxed from COD 1538111", "contact_space_group": "Pm-3m", "spin": "none, so any magnetic order is left out", "terminating_element": null, "segregated_element": null, "method": "Periodic cells of alternating semiconductor and contact, each with two interfaces and its own orientation of the contact, which takes the strain. The learned potential PET-MAD chose each cell's endings and arrangement. Our DFT code then relaxed all but the semiconductor's middle in r²SCAN (PAW, 480 eV). A barrier joins r²SCAN's Fermi level to the bulk's HSE06 band edges through the electrostatic potential in that middle, with spin–orbit coupling in the valence edge. It is the named face's, and the interface energy is the mean of that face's and the opposite one's. The interface energy is against the bulk semiconductor and the strained contact, whose strain energy is the learned potential's, at the chemical potentials given, which are in the middle of any range that is left free, and against the pure element for any added atoms. That with no reservoir has each cell at the potentials that favour it least, of those that the two crystals allow. A relaxation has settled once its forces are under 0.12 eV/Å and the next step promises under 0.03 eV, or once they are under 0.35 eV/Å and two steps have gained under 0.03 eV.", "check_against_measurements": {"summary": "This method failed its comparison with measurements on such contacts. Against 8 published barriers of cleanly laid or reacted contacts on bare 6H-SiC, it was 0.39 eV off (root mean square), and 0.18 eV too high on average. Seven more, on oxygen-covered 3C-SiC, were 0.71 eV too low. Over all 15, the difference between two contacts was 0.51 eV off, which is worse than the 0.41 eV of predicting none, and had the right sign in only 12 of 23 pairs that differ by 0.2 eV or more. Most compounds, and interface energies, are unchecked. The calculated gaps are 0.11 to 0.14 eV under the measured ones in Hara's thesis (Kyoto University). So these values are this method's, and aren't known to be a real contact's.", "properties": {}}, "notes": ["on this polar face the barrier is rough, as the potential's slope in the semiconductor's middle is followed in a straight line to the face", "every interface is clean and at 0 K; the search lets the outer 3 to 4 Å of each crystal mix, which for a reactive metal can take up most or all of the contact, as that may be only 11 Å thick", "the search is short and can miss the lowest arrangement, and the barriers have no image lowering or band bending", "the k-mesh is shifted to leave out the zone's centre, so states at a band's very edge aren't sampled; a negative barrier means that the Fermi level lies in the band, and its size is rough", "VASP supplied the band edges' small steps from the k-mesh to the true extrema, and the spin–orbit shift", "the search could add or remove outer atoms, so the element that meets the contact needn't be the one that usually ends this face"], "electron_barrier_eV": 1.79, "hole_barrier_eV": 1.35, "hse06_band_gap_eV": 3.14, "interface_energy_J_per_m2": 1.28, "interface_energy_with_no_reservoir_J_per_m2": 2.13, "values_are": "means over the cells", "cells_without_a_result": 0, "barrier_standard_error_eV": 0.37, "barrier_standard_error_is": "from these cells' scatter", "chemical_potentials_against_the_elements_eV": {"Si": -0.36, "C": -0.36, "Nb": -1.35, "Ir": -0.45}, "cells": [{"contact_face": "(100)", "contact_strains_percent": [0.4, -3.4], "area_angstrom2": 73.7, "formula": "C72Ir54Nb15Si82", "electron_barrier_eV": 2.16, "hole_barrier_eV": 0.98, "interface_energy_J_per_m2": 1.44, "rough_electron_barrier_at_the_opposite_face_eV": 0.72, "k_mesh": [6, 2, 1], "largest_force_eV_per_angstrom": 0.101, "relaxation_settled": true, "thickest_mixed_layer_angstrom": 0.1, "contact_atoms": 69, "contact_atoms_over_3.6_angstrom_from_the_semiconductors": 39, "structure_from_the_learned_potential": {"lattice_angstrom": [[0.0, 5.327, 0.0], [-13.841, -2.664, 0.0], [-3.205, -1.28, 35.912]], "species": ["Ir", "Ir", "Ir", "Nb", "Nb", "Ir", "Ir", "Nb", "Nb", "Nb", "Ir", "Ir", "Ir", "Ir", "Ir", "Ir", "Ir", "Ir", "Ir", "Ir", "Si", "Si", "Si", "Si", "Si", "Si", "Si", "Si", "Si", "C", "C", "C", "C", "C", "C", "C", "C", "C", "Si", "Si", "Si", "Si", "Si", "Si", "Si", "Si", "Si", "C", "C", "C", "C", "C", "C", "C", "C", "C", "Si", "Si", "Si", "Si", "Si", "Si", "Si", "Si", "Si", "C", "C", "C", "C", "C", "C", "C", "C", "C", "Si", "Si", "Si", "Si", "Si", "Si", "Si", "Si", "Si", "C", "C", "C", "C", "C", "C", "C", "C", "C", "Si", "Si", "Si", "Si", "Si", "Si", "Si", "Si", "Si", "C", "C", "C", "C", "C", "C", "C", "C", "C", "Si", "Si", "Si", "Si", "Si", "Si", "Si", "Si", "Si", "C", "C", "C", "C", "C", "C", "C", "C", "C", "Si", "Si", "Si", "Si", "Si", "Si", "Si", "Si", "Si", "C", "C", "C", "C", "C", "C", "C", "C", "C", "Si", "Si", "Si", "Si", "Si", "Si", "Si", "Si", "Si", "C", "C", "C", "C", "C", "C", "C", "C", "C", "Si", "Si", "Si", "Si", "Si", "Si", "Si", "Si", "Si", "Ir", "Ir", "Ir", "Ir", "Ir", "Ir", "Ir", "Ir", "Si", "Ir", "Nb", "Nb", "Nb", "Ir", "Ir", "Ir", "Nb", "Ir", "Nb", "Ir", "Ir", "Ir", "Ir", "Ir", "Ir", "Ir", "Ir", "Ir", "Ir", "Ir", "Nb", "Nb", "Nb", "Nb", "Nb", "Ir", "Ir", "Ir", "Ir", "Ir", "Ir", "Ir", "Ir", "Ir", "Ir", "Ir", "Ir", "Ir", "Ir", "Ir"], "cartesian_positions_angstrom": [[-9.536, 1.79, -13.348], [-1.227, 4.453, -13.347], [-12.3, -0.878, -13.287], [-6.79, 1.79, -13.335], [-3.98, 4.455, -13.338], [-6.716, -0.877, -13.285], [-4.057, 1.789, -13.282], [-1.255, 1.788, -13.323], [-9.509, -0.877, -13.329], [-12.302, 1.79, -13.322], [-8.152, 0.47, -11.364], [-2.614, 3.133, -11.36], [-8.147, 3.108, -11.344], [-2.621, 0.444, -11.35], [-13.737, 0.466, -11.344], [-10.865, 0.465, -11.34], [-13.742, -2.218, -11.321], [-10.867, 3.112, -11.325], [-5.388, 0.46, -11.18], [-5.38, 3.126, -11.192], [-12.3, 1.785, -9.859], [-9.456, 1.782, -9.839], [-1.31, 4.446, -9.84], [-7.108, -0.859, -9.785], [-3.659, 1.8, -9.785], [-4.1, 4.462, -9.765], [-6.664, 1.804, -9.764], [-11.16, -0.866, -9.502], [-13.446, -0.866, -9.503], [-9.269, 1.774, -7.927], [-1.498, 4.437, -7.927], [-3.168, 1.783, -7.925], [-7.599, -0.879, -7.925], [-12.304, 1.78, -7.911], [-4.53, 4.444, -7.902], [-6.235, 1.783, -7.902], [-10.734, -0.888, -7.737], [-0.032, 1.775, -7.737], [-1.593, 0.884, -7.278], [-9.172, 3.548, -7.278], [-6.102, 3.549, -7.259], [-3.038, 3.543, -7.253], [-7.728, 0.881, -7.253], [-4.664, 0.884, -7.259], [-10.773, 0.908, -7.212], [-13.835, 0.907, -7.212], [-12.303, -1.793, -7.161], [-1.567, 0.884, -5.372], [-12.303, -1.786, -5.303], [-13.838, 0.901, -5.335], [-9.198, -1.78, -5.372], [-10.768, 0.901, -5.336], [-6.131, 3.549, -5.367], [-7.704, 0.883, -5.364], [-3.061, 3.546, -5.364], [-4.634, 0.885, -5.367], [-13.856, -0.889, -4.719], [-10.75, -0.889, -4.719], [-12.303, 1.773, -4.692], [-7.677, -0.891, -4.724], [-9.224, 1.78, -4.715], [-4.605, 4.437, -4.724], [-6.161, 1.773, -4.724], [-1.541, 4.444, -4.715], [-3.089, 1.773, -4.724], [-13.841, -0.888, -2.836], [-10.765, -0.888, -2.836], [-12.303, 1.776, -2.836], [-7.69, -0.888, -2.836], [-9.227, 1.776, -2.836], [-4.614, 4.44, -2.836], [-6.152, 1.776, -2.836], [-1.538, 4.44, -2.836], [-3.076, 1.776, -2.836], [-12.303, 0.0, -2.205], [-9.227, 0.0, -2.205], [-10.765, 2.664, -2.205], [-6.152, 0.0, -2.205], [-7.69, 2.664, -2.205], [-3.076, 0.0, -2.205], [-4.614, 2.664, -2.205], [0.0, 0.0, -2.205], [-1.538, 2.664, -2.205], [-12.303, 0.0, -0.312], [-9.227, 0.0, -0.312], [-10.765, 2.664, -0.312], [-6.152, 0.0, -0.312], [-7.69, 2.664, -0.312], [-3.076, 0.0, -0.312], [-4.614, 2.664, -0.312], [0.0, 0.0, -0.312], [-1.538, 2.664, -0.312], [-13.841, -0.888, 0.312], [-10.765, -0.888, 0.312], [-12.303, 1.776, 0.312], [-7.69, -0.888, 0.312], [-9.227, 1.776, 0.312], [-4.614, 4.44, 0.312], [-6.152, 1.776, 0.312], [-1.538, 4.44, 0.312], [-3.076, 1.776, 0.312], [-13.841, -0.888, 2.199], [-10.765, -0.888, 2.199], [-12.303, 1.776, 2.199], [-7.69, -0.888, 2.199], [-9.227, 1.776, 2.199], [-4.614, 4.44, 2.199], [-6.152, 1.776, 2.199], [-1.538, 4.44, 2.199], [-3.076, 1.776, 2.199], [-1.538, 0.888, 2.83], [-12.303, -1.776, 2.83], [-13.841, 0.888, 2.83], [-9.227, -1.776, 2.83], [-10.765, 0.888, 2.83], [-6.152, 3.552, 2.83], [-7.69, 0.888, 2.83], [-3.076, 3.552, 2.83], [-4.614, 0.888, 2.83], [-1.538, 0.888, 4.722], [-12.303, -1.773, 4.72], [-13.841, 0.891, 4.722], [-9.227, -1.774, 4.721], [-10.763, 0.889, 4.721], [-6.151, 3.555, 4.723], [-7.688, 0.89, 4.721], [-3.075, 3.551, 4.727], [-4.613, 0.888, 4.723], [-13.841, -0.886, 5.349], [-10.765, -0.886, 5.351], [-12.3, 1.778, 5.349], [-7.691, -0.885, 5.351], [-9.226, 1.778, 5.353], [-4.612, 4.441, 5.356], [-6.151, 1.778, 5.351], [-1.538, 4.441, 5.356], [-3.075, 1.772, 5.356], [-13.842, -0.886, 7.23], [-12.296, 1.779, 7.231], [-6.152, 1.781, 7.233], [-7.696, -0.883, 7.235], [-10.767, -0.884, 7.235], [-9.224, 1.781, 7.237], [-3.075, 1.767, 7.244], [-1.536, 4.443, 7.245], [-4.614, 4.444, 7.246], [-13.828, 2.668, 7.868], [-6.162, 0.006, 7.867], [-4.612, 2.662, 7.871], [-1.538, 2.661, 7.873], [-12.306, 0.004, 7.871], [-10.761, 2.668, 7.876], [-7.687, 2.67, 7.877], [-9.234, 0.007, 7.878], [-3.074, -0.007, 7.898], [-4.612, 2.659, 9.751], [-1.539, 2.658, 9.755], [-13.81, 2.669, 9.753], [-12.315, 0.004, 9.755], [-6.183, 0.01, 9.755], [-7.679, 2.676, 9.767], [-9.248, 0.011, 9.769], [-10.751, 2.668, 9.767], [-3.074, -0.022, 9.813], [-4.66, 4.422, 10.416], [-1.482, 4.425, 10.419], [0.002, 1.781, 10.429], [-6.15, 1.783, 10.433], [-3.073, 1.78, 10.443], [-10.779, -0.885, 10.43], [-9.215, 1.787, 10.437], [-12.287, 1.762, 10.444], [-7.714, -0.88, 10.443], [-5.54, -0.731, 12.697], [-0.575, 4.373, 12.697], [-11.476, 1.86, 12.721], [-8.458, -0.871, 12.728], [-11.294, -0.801, 12.762], [-8.656, 1.791, 12.759], [-0.269, 1.723, 12.792], [-5.828, 1.925, 12.792], [-3.047, 4.526, 12.84], [-3.05, 1.824, 12.844], [-7.179, 3.201, 14.63], [-12.768, -2.196, 14.637], [-9.97, 0.506, 14.648], [-12.763, 0.488, 14.65], [-7.173, 0.512, 14.652], [-9.973, 3.166, 14.652], [-1.627, 3.103, 14.766], [-4.383, 3.214, 14.724], [-4.47, 0.573, 14.771], [-1.708, 0.462, 14.737], [-0.267, 4.493, 16.699], [-11.369, -0.837, 16.654], [-5.833, -0.819, 16.697], [-3.055, 1.839, 16.72], [-8.574, 1.848, 16.647], [-3.051, 4.5, 16.727], [-0.28, 1.823, 16.684], [-8.589, -0.82, 16.654], [-5.814, 1.853, 16.686], [-11.349, 1.828, 16.66], [-1.66, 3.17, 18.655], [-12.722, -2.167, 18.638], [-7.227, 3.182, 18.636], [-4.438, 0.508, 18.649], [-9.965, 0.506, 18.597], [-1.654, 0.503, 18.659], [-12.727, 0.495, 18.646], [-7.211, 0.516, 18.638], [-4.456, 3.172, 18.671], [-9.971, 3.169, 18.624], [-0.281, 4.502, 20.617], [-11.335, -0.827, 20.617], [-5.842, -0.819, 20.625], [-3.047, 1.837, 20.62], [-8.594, 1.841, 20.615], [-3.045, 4.505, 20.623], [-0.278, 1.833, 20.621], [-8.59, -0.822, 20.615], [-5.842, 1.84, 20.627], [-11.336, 1.838, 20.615]]}, "structure_relaxed_in_r2scan": {"lattice_angstrom": [[0.0, 5.327, 0.0], [-13.841, -2.664, 0.0], [-3.198, -1.294, 35.918]], "species": ["Ir", "Ir", "Ir", "Nb", "Nb", "Ir", "Ir", "Nb", "Nb", "Nb", "Ir", "Ir", "Ir", "Ir", "Ir", "Ir", "Ir", "Ir", "Ir", "Ir", "Si", "Si", "Si", "Si", "Si", "Si", "Si", "Si", "Si", "C", "C", "C", "C", "C", "C", "C", "C", "C", "Si", "Si", "Si", "Si", "Si", "Si", "Si", "Si", "Si", "C", "C", "C", "C", "C", "C", "C", "C", "C", "Si", "Si", "Si", "Si", "Si", "Si", "Si", "Si", "Si", "C", "C", "C", "C", "C", "C", "C", "C", "C", "Si", "Si", "Si", "Si", "Si", "Si", "Si", "Si", "Si", "C", "C", "C", "C", "C", "C", "C", "C", "C", "Si", "Si", "Si", "Si", "Si", "Si", "Si", "Si", "Si", "C", "C", "C", "C", "C", "C", "C", "C", "C", "Si", "Si", "Si", "Si", "Si", "Si", "Si", "Si", "Si", "C", "C", "C", "C", "C", "C", "C", "C", "C", "Si", "Si", "Si", "Si", "Si", "Si", "Si", "Si", "Si", "C", "C", "C", "C", "C", "C", "C", "C", "C", "Si", "Si", "Si", "Si", "Si", "Si", "Si", "Si", "Si", "C", "C", "C", "C", "C", "C", "C", "C", "C", "Si", "Si", "Si", "Si", "Si", "Si", "Si", "Si", "Si", "Ir", "Ir", "Ir", "Ir", "Ir", "Ir", "Ir", "Ir", "Si", "Ir", "Nb", "Nb", "Nb", "Ir", "Ir", "Ir", "Nb", "Ir", "Nb", "Ir", "Ir", "Ir", "Ir", "Ir", "Ir", "Ir", "Ir", "Ir", "Ir", "Ir", "Nb", "Nb", "Nb", "Nb", "Nb", "Ir", "Ir", "Ir", "Ir", "Ir", "Ir", "Ir", "Ir", "Ir", "Ir", "Ir", "Ir", "Ir", "Ir", "Ir"], "cartesian_positions_angstrom": [[-9.528, 1.791, -13.353], [-1.24, 4.454, -13.35], [-12.297, -0.879, -13.309], [-6.79, 1.79, -13.358], [-3.98, 4.456, -13.36], [-6.725, -0.876, -13.317], [-4.048, 1.79, -13.315], [-1.244, 1.788, -13.332], [-9.52, -0.876, -13.337], [-12.303, 1.788, -13.313], [-8.139, 0.47, -11.362], [-2.63, 3.136, -11.358], [-8.13, 3.101, -11.337], [-2.636, 0.439, -11.337], [-13.739, 0.469, -11.315], [-10.868, 0.468, -11.314], [-13.745, -2.229, -11.3], [-10.861, 3.098, -11.301], [-5.388, 0.464, -11.181], [-5.379, 3.128, -11.196], [-12.303, 1.79, -9.861], [-9.434, 1.776, -9.842], [-1.331, 4.442, -9.843], [-7.139, -0.857, -9.779], [-3.627, 1.802, -9.779], [-4.144, 4.461, -9.766], [-6.622, 1.806, -9.765], [-11.183, -0.879, -9.485], [-13.421, -0.876, -9.486], [-9.26, 1.778, -7.932], [-1.505, 4.442, -7.933], [-3.176, 1.791, -7.919], [-7.59, -0.872, -7.92], [-12.303, 1.783, -7.92], [-4.529, 4.448, -7.9], [-6.236, 1.787, -7.9], [-10.712, -0.877, -7.731], [-0.052, 1.787, -7.731], [-1.602, 0.888, -7.278], [-9.163, 3.551, -7.278], [-6.101, 3.551, -7.255], [-3.041, 3.55, -7.248], [-7.724, 0.887, -7.248], [-4.665, 0.886, -7.256], [-10.768, 0.915, -7.217], [-13.839, 0.915, -7.218], [-12.303, -1.775, -7.18], [-1.57, 0.882, -5.369], [-12.303, -1.784, -5.312], [-13.837, 0.905, -5.337], [-9.195, -1.782, -5.368], [-10.769, 0.905, -5.337], [-6.129, 3.548, -5.363], [-7.705, 0.882, -5.358], [-3.06, 3.546, -5.358], [-4.636, 0.884, -5.364], [-13.855, -0.887, -4.725], [-10.751, -0.887, -4.725], [-12.303, 1.778, -4.698], [-7.678, -0.892, -4.724], [-9.226, 1.78, -4.715], [-4.605, 4.436, -4.724], [-6.161, 1.773, -4.724], [-1.539, 4.444, -4.715], [-3.087, 1.772, -4.724], [-13.841, -0.888, -2.836], [-10.765, -0.888, -2.836], [-12.303, 1.776, -2.836], [-7.69, -0.888, -2.836], [-9.227, 1.776, -2.836], [-4.614, 4.44, -2.836], [-6.152, 1.776, -2.836], [-1.538, 4.44, -2.836], [-3.076, 1.776, -2.836], [-12.303, 0.0, -2.205], [-9.227, 0.0, -2.205], [-10.765, 2.664, -2.205], [-6.152, 0.0, -2.205], [-7.69, 2.664, -2.205], [-3.076, 0.0, -2.205], [-4.614, 2.664, -2.205], [0.0, 0.0, -2.205], [-1.538, 2.664, -2.205], [-12.303, 0.0, -0.312], [-9.227, 0.0, -0.312], [-10.765, 2.664, -0.312], [-6.152, 0.0, -0.312], [-7.69, 2.664, -0.312], [-3.076, 0.0, -0.312], [-4.614, 2.664, -0.312], [0.0, 0.0, -0.312], [-1.538, 2.664, -0.312], [-13.841, -0.888, 0.312], [-10.765, -0.888, 0.312], [-12.303, 1.776, 0.312], [-7.69, -0.888, 0.312], [-9.227, 1.776, 0.312], [-4.614, 4.44, 0.312], [-6.152, 1.776, 0.312], [-1.538, 4.44, 0.312], [-3.076, 1.776, 0.312], [-13.841, -0.888, 2.199], [-10.765, -0.888, 2.199], [-12.303, 1.776, 2.199], [-7.69, -0.888, 2.199], [-9.227, 1.776, 2.199], [-4.614, 4.44, 2.199], [-6.152, 1.776, 2.199], [-1.538, 4.44, 2.199], [-3.076, 1.776, 2.199], [-1.538, 0.888, 2.83], [-12.303, -1.776, 2.83], [-13.841, 0.888, 2.83], [-9.227, -1.776, 2.83], [-10.765, 0.888, 2.83], [-6.152, 3.552, 2.83], [-7.69, 0.888, 2.83], [-3.076, 3.552, 2.83], [-4.614, 0.888, 2.83], [-1.539, 0.89, 4.717], [-12.304, -1.773, 4.716], [-13.841, 0.892, 4.72], [-9.23, -1.774, 4.718], [-10.764, 0.89, 4.719], [-6.152, 3.557, 4.719], [-7.69, 0.891, 4.717], [-3.076, 3.553, 4.723], [-4.614, 0.891, 4.717], [-13.842, -0.886, 5.347], [-10.767, -0.885, 5.35], [-12.302, 1.78, 5.349], [-7.694, -0.884, 5.348], [-9.226, 1.778, 5.351], [-4.613, 4.445, 5.354], [-6.152, 1.78, 5.346], [-1.538, 4.444, 5.355], [-3.077, 1.775, 5.353], [-13.843, -0.883, 7.224], [-12.297, 1.783, 7.23], [-6.152, 1.785, 7.224], [-7.7, -0.88, 7.23], [-10.77, -0.882, 7.231], [-9.224, 1.783, 7.234], [-3.078, 1.774, 7.236], [-1.536, 4.449, 7.242], [-4.617, 4.449, 7.238], [-13.829, 2.673, 7.868], [-6.164, 0.011, 7.858], [-4.615, 2.67, 7.866], [-1.54, 2.666, 7.862], [-12.309, 0.007, 7.867], [-10.76, 2.67, 7.872], [-7.685, 2.674, 7.87], [-9.238, 0.008, 7.874], [-3.078, 0.001, 7.895], [-4.614, 2.672, 9.744], [-1.543, 2.669, 9.737], [-13.806, 2.686, 9.766], [-12.318, 0.012, 9.748], [-6.187, 0.024, 9.745], [-7.672, 2.688, 9.761], [-9.257, 0.024, 9.771], [-10.745, 2.678, 9.764], [-3.08, -0.008, 9.82], [-4.676, 4.433, 10.405], [-1.485, 4.429, 10.396], [-0.007, 1.805, 10.423], [-6.148, 1.787, 10.419], [-3.078, 1.801, 10.425], [-10.789, -0.88, 10.425], [-9.208, 1.8, 10.425], [-12.277, 1.764, 10.436], [-7.717, -0.871, 10.428], [-5.558, -0.764, 12.708], [-0.632, 4.406, 12.696], [-11.465, 1.856, 12.732], [-8.48, -0.88, 12.732], [-11.288, -0.81, 12.783], [-8.651, 1.783, 12.773], [-0.283, 1.742, 12.803], [-5.814, 1.882, 12.793], [-3.119, 4.274, 12.807], [-3.021, 1.774, 12.815], [-7.184, 3.182, 14.585], [-12.756, -2.192, 14.606], [-9.964, 0.5, 14.626], [-12.753, 0.487, 14.664], [-7.169, 0.505, 14.669], [-9.969, 3.162, 14.684], [-1.611, 3.096, 14.747], [-4.392, 3.174, 14.744], [-4.442, 0.54, 14.726], [-1.693, 0.473, 14.774], [-0.265, 4.478, 16.707], [-11.356, -0.846, 16.658], [-5.814, -0.838, 16.689], [-3.054, 1.826, 16.715], [-8.574, 1.84, 16.659], [-3.047, 4.487, 16.74], [-0.27, 1.813, 16.689], [-8.578, -0.825, 16.661], [-5.816, 1.829, 16.685], [-11.351, 1.817, 16.669], [-1.653, 3.155, 18.648], [-12.725, -2.18, 18.631], [-7.218, 3.168, 18.622], [-4.431, 0.494, 18.635], [-9.955, 0.496, 18.59], [-1.656, 0.489, 18.663], [-12.724, 0.483, 18.651], [-7.197, 0.503, 18.635], [-4.439, 3.158, 18.675], [-9.968, 3.16, 18.625], [-0.276, 4.486, 20.629], [-11.333, -0.837, 20.614], [-5.83, -0.834, 20.624], [-3.041, 1.824, 20.638], [-8.584, 1.828, 20.61], [-3.04, 4.488, 20.633], [-0.275, 1.822, 20.63], [-8.584, -0.835, 20.606], [-5.828, 1.828, 20.623], [-11.337, 1.827, 20.61]]}}, {"contact_face": "(111)", "contact_strains_percent": [-3.4, -3.4], "area_angstrom2": 24.6, "formula": "C24Ir17Nb5Si29", "electron_barrier_eV": 1.42, "hole_barrier_eV": 1.72, "interface_energy_J_per_m2": 1.13, "rough_electron_barrier_at_the_opposite_face_eV": 0.92, "k_mesh": [6, 6, 1], "largest_force_eV_per_angstrom": 0.119, "relaxation_settled": true, "thickest_mixed_layer_angstrom": 0.9, "contact_atoms": 22, "contact_atoms_over_3.6_angstrom_from_the_semiconductors": 9, "structure_from_the_learned_potential": {"lattice_angstrom": [[0.0, 5.327, 0.0], [-4.614, -2.664, 0.0], [-1.732, -2.518, 35.762]], "species": ["Ir", "Ir", "Ir", "Nb", "Si", "Ir", "Ir", "Ir", "Si", "Si", "Si", "C", "C", "C", "Si", "Si", "Si", "C", "C", "C", "Si", "Si", "Si", "C", "C", "C", "Si", "Si", "Si", "C", "C", "C", "Si", "Si", "Si", "C", "C", "C", "Si", "Si", "Si", "C", "C", "C", "Si", "Si", "Si", "C", "C", "C", "Si", "Si", "Si", "C", "C", "C", "Si", "Si", "Si", "Nb", "Ir", "Ir", "Si", "Ir", "Ir", "Ir", "Nb", "Nb", "Ir", "Ir", "Ir", "Nb", "Ir", "Ir", "Ir"], "cartesian_positions_angstrom": [[-4.591, 0.026, -13.98], [-2.322, 1.302, -13.96], [-2.344, -1.303, -13.965], [-0.007, 0.012, -13.697], [-1.532, 2.664, -12.154], [-4.212, 1.1, -11.344], [-3.456, -1.545, -11.332], [-1.546, 0.435, -11.338], [-2.802, 1.972, -9.733], [-1.5, 4.099, -9.734], [-0.31, 1.909, -9.732], [-0.009, 1.772, -7.874], [-3.075, 1.782, -7.875], [-1.533, 4.432, -7.875], [-1.541, 0.88, -7.239], [-3.08, -1.773, -7.239], [-4.609, 0.887, -7.239], [-1.538, 0.884, -5.353], [-3.078, -1.774, -5.353], [-4.611, 0.888, -5.352], [-4.615, -0.888, -4.718], [-1.538, 4.438, -4.718], [-3.075, 1.775, -4.718], [-4.614, -0.888, -2.836], [-1.538, 4.44, -2.836], [-3.076, 1.776, -2.836], [-3.076, 0.0, -2.205], [0.0, 0.0, -2.205], [-1.538, 2.664, -2.205], [-3.076, 0.0, -0.312], [0.0, 0.0, -0.312], [-1.538, 2.664, -0.312], [-4.614, -0.888, 0.312], [-1.538, 4.44, 0.312], [-3.076, 1.776, 0.312], [-4.614, -0.888, 2.199], [-1.538, 4.44, 2.199], [-3.076, 1.776, 2.199], [-1.538, 0.888, 2.83], [-3.076, -1.776, 2.83], [-4.614, 0.888, 2.83], [-1.54, 0.892, 4.727], [-3.072, -1.772, 4.727], [-4.614, 0.887, 4.728], [-4.612, -0.895, 5.347], [-1.531, 4.447, 5.348], [-3.083, 1.782, 5.349], [-4.613, -0.903, 7.239], [-1.526, 4.449, 7.242], [-3.089, 1.784, 7.246], [-1.536, 2.666, 7.836], [-3.076, 0.0, 7.844], [-4.616, 2.663, 7.92], [-1.528, 2.66, 9.692], [-3.079, -0.005, 9.708], [-4.614, 2.649, 9.924], [-4.615, -0.827, 10.376], [-1.621, 4.38, 10.424], [-2.98, 1.74, 10.427], [-0.078, 0.222, 12.547], [-2.555, 1.393, 12.74], [-2.227, -1.258, 12.752], [-0.022, 2.794, 12.846], [-4.051, -1.201, 14.891], [-1.723, 0.139, 14.982], [-4.06, 1.479, 15.025], [-1.769, 2.779, 15.047], [-3.271, 0.15, 17.309], [-0.969, 4.135, 17.293], [-3.274, 2.818, 17.263], [-0.964, 1.478, 17.273], [-0.205, 0.15, 19.509], [-2.508, 1.488, 19.575], [-0.211, 2.81, 19.593], [-2.506, -1.192, 19.593]]}, "structure_relaxed_in_r2scan": {"lattice_angstrom": [[0.0, 5.327, 0.0], [-4.614, -2.664, 0.0], [-1.705, -2.517, 35.781]], "species": ["Ir", "Ir", "Ir", "Nb", "Si", "Ir", "Ir", "Ir", "Si", "Si", "Si", "C", "C", "C", "Si", "Si", "Si", "C", "C", "C", "Si", "Si", "Si", "C", "C", "C", "Si", "Si", "Si", "C", "C", "C", "Si", "Si", "Si", "C", "C", "C", "Si", "Si", "Si", "C", "C", "C", "Si", "Si", "Si", "C", "C", "C", "Si", "Si", "Si", "C", "C", "C", "Si", "Si", "Si", "Nb", "Ir", "Ir", "Si", "Ir", "Ir", "Ir", "Nb", "Nb", "Ir", "Ir", "Ir", "Nb", "Ir", "Ir", "Ir"], "cartesian_positions_angstrom": [[-4.584, 0.002, -13.978], [-2.321, 1.284, -13.954], [-2.345, -1.321, -13.978], [-0.01, -0.009, -13.692], [-1.536, 2.669, -12.184], [-4.206, 1.103, -11.321], [-3.462, -1.53, -11.317], [-1.554, 0.438, -11.303], [-2.785, 1.997, -9.736], [-1.49, 4.082, -9.733], [-0.331, 1.919, -9.734], [-0.008, 1.777, -7.871], [-3.07, 1.785, -7.873], [-1.532, 4.432, -7.87], [-1.539, 0.885, -7.245], [-3.078, -1.772, -7.244], [-4.608, 0.889, -7.244], [-1.539, 0.885, -5.349], [-3.078, -1.773, -5.349], [-4.61, 0.889, -5.348], [-4.614, -0.887, -4.725], [-1.537, 4.439, -4.725], [-3.075, 1.777, -4.725], [-4.614, -0.888, -2.836], [-1.538, 4.44, -2.836], [-3.076, 1.776, -2.836], [-3.076, 0.0, -2.205], [0.0, 0.0, -2.205], [-1.538, 2.664, -2.205], [-3.076, 0.0, -0.312], [0.0, 0.0, -0.312], [-1.538, 2.664, -0.312], [-4.614, -0.888, 0.312], [-1.538, 4.44, 0.312], [-3.076, 1.776, 0.312], [-4.614, -0.888, 2.199], [-1.538, 4.44, 2.199], [-3.076, 1.776, 2.199], [-1.538, 0.888, 2.83], [-3.076, -1.776, 2.83], [-4.614, 0.888, 2.83], [-1.546, 0.893, 4.72], [-3.076, -1.771, 4.72], [-4.618, 0.888, 4.721], [-4.618, -0.893, 5.348], [-1.535, 4.449, 5.35], [-3.088, 1.785, 5.351], [-4.622, -0.894, 7.23], [-1.538, 4.455, 7.235], [-3.094, 1.791, 7.237], [-1.543, 2.674, 7.845], [-3.089, 0.009, 7.848], [-4.624, 2.67, 7.918], [-1.539, 2.677, 9.695], [-3.101, 0.011, 9.7], [-4.629, 2.658, 9.913], [-4.63, -0.813, 10.372], [-1.652, 4.398, 10.435], [-2.987, 1.746, 10.443], [-0.103, 0.244, 12.562], [-2.552, 1.362, 12.734], [-2.196, -1.283, 12.755], [-0.016, 2.824, 12.843], [-4.016, -1.221, 14.87], [-1.704, 0.121, 15.006], [-4.035, 1.461, 15.04], [-1.743, 2.74, 15.041], [-3.247, 0.136, 17.321], [-0.944, 4.117, 17.305], [-3.255, 2.803, 17.257], [-0.941, 1.459, 17.285], [-0.186, 0.131, 19.523], [-2.486, 1.467, 19.577], [-0.19, 2.791, 19.598], [-2.487, -1.21, 19.598]]}}], "notes_on_the_results": {"notes": ["the search could add or remove atoms at the chemical potentials given, as if from a reservoir, and the interface energy includes what that gained; had the two crystals been their only source, with pure elements left over, the same cells would give 2.13 J/m², or less if those elements reacted in turn"]}, "run_times": ["structure search with the learned potential PET-MAD, 2 runs (75 to 223 atoms): 390 to 1,487 s each on 16 vCPUs (AMD EPYC).", "r²SCAN relaxation in our DFT code, 2 runs (75 to 223 atoms): 72 to 482 s each on 16 vCPUs (AMD EPYC).", "r²SCAN single point in our DFT code (223 atoms): 924 s on 16 vCPUs (AMD EPYC).", "r²SCAN single point in our DFT code (75 atoms): 58 s on 16 vCPUs (AMD EPYC)."]}